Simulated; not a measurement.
{"material": "amorphous Ge₂₄As₂₂S₂₉Se₂₅", "family": "selector and phase-change alloys", "design": {"base": "Ge", "second": "As", "second_percent": 22, "third": "S", "third_percent": 29, "fourth": "Se", "fourth_percent": 25}, "nominal_atomic_percent": {"As": 22.0, "Ge": 24.0, "S": 29.0, "Se": 25.0}, "method": "A learned potential (a NEP) cooled 6 melts of about 100 atoms (starting temperature 1200 K) at 0.7 K/ps, under 0.3 GPa, and another, PET-MAD, annealed them. r²SCAN+rVV10 then relaxed each glass's atoms and volume at 0 K. The melts were cooled under a load, which was chosen to bring six trial glasses near their measured densities. So fast a quench leaves more disorder than a real glass has, and the composition may really crystallise or unmix. VASP then calculated the cells in r²SCAN+rVV10 at one k-point, without spin. A cell counts as relaxed if no force is over 0.15 eV/Å. A learned potential proposes how the ions follow a strain or a field, and directions in which it slides are pinned. That can leave one cell's modulus a fifth too high. The moduli are Voigt's averages, an upper bound. Neighbours are counted within 0.4 Å of the sum of their covalent radii but not across four-membered rings, and their means are over the atoms. The mean bond length averages each kind of bond's median. The formation energy is from the elements' crystals and molecules, whose runs had their own cutoff and k-meshes, with no correction. The electrons' responses are plain r²SCAN's. The spectrum is of independent electrons on a finer mesh, with the empty bands raised by HSE06's shift. Tauc's line is fitted where α is 100,000 to 400,000 per cm. The index is at 1550 nm, from that spectrum alone. The index leaves out the defects' absorption, below the Tauc gap or under 0.25 eV in r²SCAN. A nearly gapless cell's index can be a fifth from the others'.", "check_against_measurements": {"summary": "Against measurements on chalcogenide films and glasses, this method's mean error, and its root-mean-square error in a change, were: density 3% low and 4% (32 cases, and 1 with no value); Young's modulus 14% low and 20% (32 cases); index 7% high and 11% (18 cases); dielectric constant κ 4% high and 24% (8 cases, and 2 with no value); Tauc gap 22% low and 29% (27 cases). Over amorphous materials of all sorts, they were 1% high and 2% for 50 bond lengths, and 1% high and 13% for 53 coordination numbers. Between like materials the Tauc gap did no better than predicting no change. There were too few cases to judge dielectric constant κ. No formation energy or thermal conductivity was compared.", "properties": {"density": {"bar": "met", "least_change_taken_as_resolved": "10%"}, "Young's modulus": {"bar": "missed, with an error in a change of 20%, against a bar of 13% and 44% for predicting no change", "least_change_taken_as_resolved": "22%"}, "refractive index": {"bar": "missed, with an error in a change of 11%, against a bar of 3.5% and 22% for predicting no change", "least_change_taken_as_resolved": "13%"}, "mean bond length": {"bar": "missed, with an error in a change of 2.7% among films, against a bar of 2% and 22% for predicting no change", "least_change_taken_as_resolved": "4%"}, "mean coordination number": {"bar": "missed, with an error in a change of 13% (15% among films), against a bar of 10% and 69% for predicting no change", "least_change_taken_as_resolved": "17%"}}, "failed": {"Tauc gap, between like materials": "an error in a change of 29%, against a bar of 9% and 24% for predicting no change"}}, "remarks": ["Tauc's line is fitted to the cells' mean r²SCAN spectrum of independent electrons, raised by that much, where α is 100,000 to 400,000 cm⁻¹."], "density_g_per_cm3": {"mean": 3.782, "standard_error": 0.03, "cells": 6}, "youngs_modulus_gpa": {"mean": 20.347, "standard_error": 0.972, "cells": 6}, "refractive_index": {"mean": 2.596, "standard_error": 0.032, "cells": 4}, "static_dielectric_constant": {"mean": 9.528, "standard_error": 0.518, "cells": 4}, "tauc_gap_ev": {"mean": 1.664, "standard_error": 0.039, "cells": 4}, "mean_coordination": {"mean": 2.69, "standard_error": 0.004, "cells": 6}, "mean_bond_length_angstrom": {"mean": 2.351, "standard_error": 0.002, "cells": 6}, "formation_energy_ev_per_atom": {"mean": -0.15, "standard_error": 0.003, "cells": 6}, "reuss_lower_bound_on_youngs_modulus_gpa": 18.309, "neighbours": {"As": {"As": {"number": 1.348, "median_distance_angstrom": 2.503}, "Ge": {"number": 0.409, "median_distance_angstrom": 2.476}, "S": {"number": 0.492, "median_distance_angstrom": 2.268}, "Se": {"number": 0.758, "median_distance_angstrom": 2.415}}, "Ge": {"As": {"number": 0.375, "median_distance_angstrom": 2.476}, "Ge": {"number": 0.097, "median_distance_angstrom": 2.613}, "S": {"number": 1.979, "median_distance_angstrom": 2.247}, "Se": {"number": 1.431, "median_distance_angstrom": 2.381}}, "S": {"As": {"number": 0.374, "median_distance_angstrom": 2.268}, "Ge": {"number": 1.638, "median_distance_angstrom": 2.247}}, "Se": {"As": {"number": 0.667, "median_distance_angstrom": 2.415}, "Ge": {"number": 1.373, "median_distance_angstrom": 2.381}}}, "spectrum": {"note": "Near and below the gap it includes the defect states that so fast a quench leaves.", "photon_energy_ev": [0.7, 1.2, 1.7, 2.2, 2.7, 3.2, 3.7, 4.2, 4.7], "epsilon_2": [0.0, 0.189, 0.585, 1.341, 3.085, 4.755, 6.118, 6.922, 7.697]}, "notes_on_the_results": {"remarks": ["HSE06's highest filled and lowest empty levels at Γ, which may be a defect's, lie 1.53, 0.98, 1.76, 0.94 eV apart in the cells. It puts the six levels on each side of the gap 0.52 eV further apart, on average, than r²SCAN does.", "The cells' own indices are 2.623, 2.565, 2.524, 2.669, and those cells' mean density is 3.762 g/cm³."]}, "run_times": ["melt and quench on a learned NEP in LAMMPS, and an anneal on PET-MAD-S 1.6, 6 runs (100 atoms): 1,397 to 1,428 s each on 4 vCPUs (AMD EPYC).", "r²SCAN+rVV10 relaxation in VASP, 6 runs (100 atoms): 329 to 1,919 s each on 16 vCPUs (AMD EPYC).", "r²SCAN response to a field in VASP, 4 runs (100 atoms): 1,949 to 3,004 s each on 16 vCPUs (AMD EPYC).", "r²SCAN+rVV10 force constants in VASP, 4 runs (100 atoms): 529 to 1,184 s each on 16 vCPUs (AMD EPYC, Intel Xeon).", "r²SCAN+rVV10 elastic constants in VASP, 6 runs (100 atoms): 561 to 1,494 s each on 16 vCPUs (AMD EPYC, Intel Xeon).", "HSE06 levels in VASP, 4 runs (100 atoms): 161 to 189 s each on 16 vCPUs (AMD EPYC, Intel Xeon).", "r²SCAN optical spectrum in VASP, 4 runs (100 atoms): 459 to 849 s each on 16 vCPUs (AMD EPYC)."]}